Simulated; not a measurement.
{"formula": "YIrSn", "space_group": "P-62m", "property": "Bader charges", "method": {"name": "r²SCAN, with Bader's analysis of the density", "program": "our DFT code", "known_error": "In our tests on over 100 crystals, our DFT code's and VASP's mean charges of an element differed by 0.01 e in the median, and by about 0.3 e at most, in perchlorates, where our DFT code's match a calculation with all the electrons."}, "notes": ["Sites are numbered by element in the order of the structure's list, and are given only where an element's atoms differ by 0.05 e or more.", "A Bader charge is not an oxidation state: in a salt it's usually smaller, and in an alloy it also counts how the atoms share the space.", "Our own script averages the atoms' charges, and gives any maximum of the density on a bond between two like atoms of a non-metal or metalloid to those atoms.", "Electrons between the atoms, as in an electride, count as an atom's unless the density has a maximum there.", "The values leave out spin–orbit coupling."], "structure": {"cell": {"a": 7.484, "c": 3.91}, "sites": [["Y", "3f", 0.4058, 0, 0], ["Ir", "1a", 0, 0, 0], ["Ir", "2d", "1/3", "2/3", 0.5], ["Sn", "3g", 0.74, 0, 0.5]], "relaxed_in": "r²SCAN", "starting_structure": "a calculated one from the Open Quantum Materials Database"}, "values": {"mean_charges_e": {"Y": 1.71, "Ir": -1.8, "Sn": 0.08}, "charges_of_unlike_sites_e": {"Ir1": -1.62, "Ir2": -1.88}, "mean_basin_volumes_Å3": {"Y": 14.8, "Ir": 26.8, "Sn": 21.6}}, "ground_state": {"method": "r²SCAN", "program": "our DFT code", "energy_above_hull_meV_per_atom": 0, "magnetic_order": "none"}, "run_times": {"this_property": ["Our DFT code, r²SCAN single point with Bader charges (9 atoms, 637 k-points): 29 s on 4 vCPUs (AMD EPYC)."]}}